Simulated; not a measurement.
{"step": "Si2H6* → SiH3SiH2* + H*", "covered_by": "Si*, 18 in the cell, or 16.1 a nm²", "face": "CoSi₂(111)", "about": "Part of a network of reactions for the thermal atomic layer deposition of CoSi2 on itself. The slab was cut from the crystal at rev-vdW-DF2's lattice (a = 5.349 Å), and is 10.7 Å thick, with its lowest 50% of atoms held and Si outermost. In rev-vdW-DF2 it had the lowest surface energy of 18 endings of 9 low-index faces that aren't polar, each in its smallest cell, at chemical potentials midway between those of the film's equilibria with its two neighbouring solids. In rev-vdW-DF2's tests of this slab with Cl, CO and an adatom, a finer k-mesh than the energies' moved an energy of adsorption by up to 0.02 eV (1.6%), a wider cell (where the site was the same) by 0.01 eV (1.2%), and more held layers by 0.09 eV (7.5%), where the percentages are of those energies' mean size.", "method": "Plane-wave PAW DFT in our DFT code. rev-vdW-DF2 made the structures and vibrations, from starts that learned potentials proposed, and r²SCAN+rVV10, optB88-vdW and RPBE are single points on those structures. optB88-vdW is close kin to rev-vdW-DF2, so their agreement shows little. RPBE has no dispersion, so it binds large fragments too weakly, to the slab and to each other. A star marks what is adsorbed. Energies are electronic, with no zero-point energy unless they say so. PET-MAD ran with D3 dispersion. The slab is Co36Si72, with its lowest 54 atoms held, in a cell of 1.12 nm² by 30 Å, with a dipole correction. Its k-mesh is 2×2 shifted for structures and 3×3 shifted for energies, which are extrapolated from a Gaussian smearing of 0.2 eV. Each energy had a search for lower electronic states. rev-vdW-DF2's also tested for a magnet, and the other methods have spin only where it found one. In a bond or a structure the slab's atoms are marked (s) and the layer's (l), and z is from the slab's highest atom under the layer alone. Atoms count as bonded within 1.22 times the sum of their covalent radii plus 0.1 Å, and hollows of different stacking aren't told apart. Wavenumbers are with the slab held still, so by the reduced mass the stretch of a bond to one of its atoms is too low, by up to about half where that atom is much the lighter. The layer is held still too, so the stretch of a heavy atom's bond to one of its light atoms can be several times too low. The layer serves as the surface. Its atoms stay near their places in the lowest arrangement found in which all touch the slab, and none of the slab's moves by over about 1.8 Å. Each energy is taken against that layer alone. Whatever the equation names is added to the whole layer. Whether such a layer would form, or last at a process's temperature, isn't tested here. Each reactant and product is at its lowest found, in a cell of its own with the whole layer. But Si2H6* was sought by landing the free molecule, so a lower form may lie behind a barrier. A path may pass through such a form, and the values still count from the given one.", "the_layer_alone_in_rev-vdW-DF2": {"copies_by_their_bonds": {"Si to 1 Si": 9, "Si to 1 Co and 3 Si": 9}, "contacts_of_bonding_length_between_copies": {"Si–Si": 27}}, "search": "The learned potential PET-MAD began 18 scans and 40 guesses with the bonds half made, and refined the lowest. DFT tried 2 of its lowest paths, and a lower one may exist. Moves between sites are taken to be faster than the step.", "known_errors": ["Against 15 barriers of small molecules on Ru, Rh, Ir and NiAl, derived from measurements (three are those of functionals that match molecular beams, one of them RPBE), the mean absolute error was 0.41 eV (46% of the mean size) in rev-vdW-DF2, 0.50 (55%) in r²SCAN+rVV10, 0.35 (39%) in optB88-vdW and 0.16 (18%) in RPBE. On average rev-vdW-DF2 put the 7 from the gas 0.56 eV (77%) too low, the 5 splittings on the surface 0.29 eV (31%) too low and the 3 recombinations 0.28 eV (22%) too high. In rev-vdW-DF2, 29 differences between them of over 0.2 eV (0.87 on average) were 58% off, and 86% had the right sign. So rev-vdW-DF2 missed our pass mark (0.2 eV and 25%, with differences under 50% off and 85% right in sign). RPBE met it. Trends between faces are barely tested. No measured case had a halogen, a precursor or a large ligand, or was on Mo or a silicide.", "That check is of clean faces. Among spectators only two values were checked, water's binding among O on Ru and CO's barrier to burning among O on Rh (with 0.44 of a layer, against the measured 0.5), and the mean absolute error was 0.18 eV (20% of the mean size) in rev-vdW-DF2, 0.33 (37%) in r²SCAN+rVV10, 0.18 (21%) in optB88-vdW and 0.27 (30%) in RPBE. These are too few for a pass.", "A lower arrangement may exist. A fragment that is no step's reactant has seldom had such a start.", "Of 161 random states and tops on covered faces, a search twice as long from another seed found one lower by over 0.1 eV for 29 (18%), by 1.12 eV at most, and only a higher one for 25. It found one for 1 of the 2 that had none.", "In 14 random cases with no spin in the narrower cells, VASP's r²SCAN+rVV10 gave the saddles' heights over their two ends within 0.008 eV of this program's on average (1.0% of their mean size), and 0.04 eV at worst."], "outcome": "The top is a saddle that was converged on DFT's forces, with a negative curvature along its mode. DFT relaxations from its two sides gave the structures before and after it. Those could stop at 0.05 eV/Å, so either may be a shelf and no true minimum.", "top_above_the_reactants_eV": {"covered": {"rev-vdW-DF2": 0.57, "r²SCAN+rVV10": 0.49, "optB88-vdW": 0.64, "RPBE": 0.66, "range": "0.17 eV, 29% of their mean size (0.15 eV without RPBE)"}}, "top_above_the_free_molecule_eV": {"covered": {"rev-vdW-DF2": 0.22, "r²SCAN+rVV10": 0.15, "optB88-vdW": 0.22, "RPBE": 0.9, "range": "0.75 eV, 201% of their mean size (0.07 eV without RPBE)", "signs": "agree"}}, "top_above_the_products_eV": {"covered": {"rev-vdW-DF2": 1.5, "r²SCAN+rVV10": 1.66, "optB88-vdW": 1.57, "RPBE": 1.54, "range": "0.16 eV, 10% of their mean size (0.16 eV without RPBE)"}}, "reaction_energy_eV": {"covered": {"rev-vdW-DF2": -0.93, "r²SCAN+rVV10": -1.17, "optB88-vdW": -0.93, "RPBE": -0.88, "range": "0.29 eV, 30% of their mean size (0.24 eV without RPBE)", "signs": "agree"}, "clean": {"rev-vdW-DF2": -1.43, "r²SCAN+rVV10": -2.02, "optB88-vdW": -1.06, "RPBE": -1.11}}, "rates": {"about": "By transition-state theory, at kT/h over the highest in free energy of the top and the two sides, with no tunnelling, diffusion or count of equivalent paths. Where two fragments meet, a constant is per site, and is to be multiplied by both coverages. The adsorbate's atoms vibrate harmonically on a rigid slab, with imaginary modes and those under 50 cm⁻¹ raised to that, which understates the entropy of what is loosely bound. They leave out the layer's own vibrations and the entropy of its arrangements.", "°C": [200, 300, 400], "forward": {"rev-vdW-DF2_zero_point_change_to_the_top_eV": -0.11, "rev-vdW-DF2_prefactor_over_the_top_at_300_°C_per_s": "9.6e+11", "log10_rate_constant_per_s": {"rev-vdW-DF2": [7.0, 7.9, 8.5], "r²SCAN+rVV10": [7.8, 8.6, 9.1], "optB88-vdW": [6.2, 7.3, 8.0], "RPBE": [6.1, 7.1, 7.9], "range": [1.7, 1.5, 1.2], "range_without_RPBE": [1.6, 1.3, 1.1]}}, "backward": {"rev-vdW-DF2_zero_point_change_to_the_top_eV": -0.1, "rev-vdW-DF2_prefactor_over_the_top_at_300_°C_per_s": "8.9e+12", "log10_rate_constant_per_s": {"rev-vdW-DF2": [-2.0, 0.6, 2.5], "r²SCAN+rVV10": [-3.8, -0.8, 1.3], "optB88-vdW": [-2.8, 0.0, 2.0], "RPBE": [-2.4, 0.3, 2.2], "range": [1.8, 1.4, 1.2], "range_without_RPBE": [1.8, 1.4, 1.2]}}, "from_the_gas": {"about": "Of an ideal gas that is trapped at every collision, and then either leaves or takes this step, on 15 sites a nm².", "collisions_per_site_and_s_at_10_Pa": [10000.0, 9300.0, 8600.0], "log10_chance_per_collision": {"rev-vdW-DF2": [-4.8, -4.4, -4.0], "r²SCAN+rVV10": [-4.0, -3.7, -3.5], "optB88-vdW": [-4.8, -4.4, -4.0], "RPBE": [-12.0, -10.3, -9.1], "range": [8.0, 6.6, 5.6], "range_without_RPBE": [0.8, 0.7, 0.5]}}}, "in_rev-vdW-DF2": {"apart": {"Si2H6*": "no bond to the slab", "H*": "H to 1 Si", "SiH3SiH2*": "Si to 1 Si"}, "along_the_path": {"before": {"eV_against_the_top_on_the_structures_mesh": -0.55, "parting_Si1–H4_Å": 1.5, "bonded": "no bond to the slab"}, "top": {"eV_against_the_top_on_the_structures_mesh": 0.0, "parting_Si1–H4_Å": 1.77, "bonded": "Si to 1 Si; H to 1 Si"}, "after": {"eV_against_the_top_on_the_structures_mesh": -1.44, "parting_Si1–H4_Å": 3.91, "bonded": "Si to 1 Si; H to 1 Si"}}, "at_the_top": {"bonds_to_the_slab_Å": {"Si1–Si(l)": [2.71], "H4–Si(l)": [1.77]}, "own_bonds_Å": {"Si1–H2": 1.51, "Si1–H3": 1.5, "Si1–H4": 1.77, "Si1–Si5": 2.36, "Si5–H6": 1.49, "Si5–H7": 1.5, "Si5–H8": 1.5}, "bader_charge_e": -0.2, "bader_charges_e": {"Si1": 1.47, "H2": -0.61, "H3": -0.64, "H4": -0.45, "Si5": 1.96, "H6": -0.65, "H7": -0.65, "H8": -0.64}, "work_function_eV": {"the_layer_alone": 5.13, "with_it": 4.92}, "wavenumbers_cm-1": "591i 38 47 79 107 150 205 320 397 420 503 587 605 709 821 880 900 904 1111 2034 2107 2116 2135 2149", "structure_Å": "Si1 0.00 0.00 5.02; H2 0.65 0.89 6.05; H3 -1.46 0.33 5.09; H4 0.83 1.10 3.90; Si5 0.43 -2.18 5.82; H6 1.84 -2.55 5.51; H7 -0.48 -3.14 5.13; H8 0.22 -2.26 7.30; Si(l) -0.32 -1.09 2.56; Si(l) 1.47 2.03 2.54"}}, "notes": ["Si2H6* is taken as it lands from the gas, with no full bond from its Si to the slab. A form with one may be much lower, and may be the one in which it lands on another face.", "On the clean face, the Si–H distance is already 2.05 Å in the minimum before the saddle, which is past what counts as a bond. ", "The two faces' tops are bound in unlike ways, so their difference includes a change of path.", "Where a top lies below the reactants or the products, the barrier is only the rise to the higher of those.", "In RPBE the reactant lies above the free molecule at this structure, so barriers and rates from that state mean little there."], "notes_on_the_results": {"doubts": ["SiH3SiH2* on the clean face is 0.34 eV higher in rev-vdW-DF2 in the lowest pose found with no bond past the usual limit."]}, "run_times": ["a search for a fragment's layers with the learned potential PET-MAD (134 atoms): 4,875 s on 16 vCPUs (AMD EPYC).", "anneals by molecular dynamics, and relaxations with a learned potential, and not DFT (126 atoms): 145 s on one shared H100.", "relaxations with a learned potential, and not DFT (126 atoms): 2 s on one shared H100.", "rev-vdW-DF2 relaxation of a slab in our DFT code, 2 runs (126 atoms): 55 to 87 s each on 16 vCPUs (AMD EPYC).", "rev-vdW-DF2 single point on a slab in our DFT code, with a search for lower electronic states, 4 runs (126 to 134 atoms): 33 to 1,395 s each on 16 vCPUs (AMD EPYC, Intel Xeon).", "a search for a fragment's poses with the learned potential PET-MAD (134 atoms): 484 s on 16 vCPUs (Intel Xeon).", "a search for a step's saddles with the learned potential PET-MAD (134 atoms): 1,664 s on 16 vCPUs (Intel Xeon).", "rev-vdW-DF2 search for a saddle and its ends in our DFT code, with the learned potential PET-MAD choosing the steps (134 atoms): 977 s on 16 vCPUs (AMD EPYC).", "r²SCAN+rVV10 single point on a slab in our DFT code, with a search for lower electronic states, 2 runs (126 to 134 atoms): 220 to 228 s each on 16 vCPUs (AMD EPYC).", "optB88-vdW single point on a slab in our DFT code, with a search for lower electronic states, 2 runs (126 to 134 atoms): 64 to 144 s each on 16 vCPUs (AMD EPYC, Intel Xeon).", "RPBE single point on a slab in our DFT code, with a search for lower electronic states, 2 runs (126 to 134 atoms): 42 to 60 s each on 16 vCPUs (AMD EPYC).", "rev-vdW-DF2 force constants of an adsorbate by finite differences in our DFT code, 2 runs (134 atoms): 347 to 575 s each on 16 vCPUs (AMD EPYC, Intel Xeon)."]}